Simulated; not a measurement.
{"formula": "Mn2F7", "space_group": "C2/c", "property": "electric field gradients and quadrupole couplings", "method": {"name": "r²SCAN+U+rVV10 (U = 1.7 eV on Mn)", "program": "dft", "known_error": "In our tests on 74 crystals, none a known magnet or with a U, 83 quadrupole couplings lay typically 10% from the measured ones, but small ones can be far off, and in four salts with nearly degenerate d orbitals Fe's Mössbauer splittings were mostly 1.6 to 3 times too large."}, "notes": ["The gradients are for atoms at rest. Vzz is the tensor's principal value of largest size. A coupling is the size of eQVzz/h, for the isotope's tabulated quadrupole moment Q (Stone, IAEA, INDC(NDS)-0833, 2021). A site's number counts its element's sites in the structure's order.", "The gradients are those of the magnetic state, whose order, uneven filling of the orbitals or slight distortion can give a site a gradient or an asymmetry that the structure's symmetry forbids. Where it makes a site's atoms differ, the largest is given. An NQR line leaves out the hyperfine field of that order, which would split it.", "The remaining notes are on the crystal's structure and ground state.", "In our tests on five chlorides and bromides, the gap in r²SCAN with a U was up to 1.5 eV too narrow. We have tested no fluoride, whose gap may be several eV too narrow.", "r²SCAN+U+rVV10 can choose the wrong magnetic order, or give one to a crystal that really has none."], "caution": "Some of these results are doubtful; see the notes after them.", "values": {"sites": {"Mn": {"Vzz_1e21_V_per_m2": 1.64, "asymmetry": 0.81, "Vzz_axis": "at 59° to its shortest bond (to F)", "isotope": "55Mn", "quadrupole_coupling_size_MHz": 13.1, "highest_NQR_line_MHz": 3.57}, "F1": {"Vzz_1e21_V_per_m2": 19.3, "asymmetry": 0.04}, "F2": {"Vzz_1e21_V_per_m2": 11.6, "asymmetry": 0.8}, "F3": {"Vzz_1e21_V_per_m2": -9.68, "asymmetry": 0.87}, "F4": {"Vzz_1e21_V_per_m2": 16.2, "asymmetry": 0.02}}}, "structure": {"cell": {"a": 5.066, "b": 9.353, "c": 9.627, "beta": 100.88}, "sites": [["Mn", "8f", 0.2188, 0.0302, 0.4214], ["F", "4e", 0, 0.9671, 0.25], ["F", "8f", 0.0233, 0.4247, 0.4011], ["F", "8f", 0.0836, 0.1195, 0.0221], ["F", "8f", 0.1891, 0.3201, 0.6613]], "relaxed_in": "r²SCAN+U+rVV10 (U = 1.7 eV on Mn)", "starting_structure": "a calculated one from the Materials Project"}, "ground_state": {"method": "r²SCAN+U+rVV10", "program": "dft", "energy_above_hull_meV_per_atom": 75, "magnetic_order": "antiferromagnetic", "kind_of_order_is_decided_in_this_method": false}, "notes_on_the_results": {"notes": ["By Löwdin's projections, Mn's d orbitals hold 4.82 electrons, and dxy + dx²−y² − (dxz + dyz)/2 − dz² is +0.02, with z along the axis of Vzz. These counts move charge from anions to cations, so they compare only between sites with like neighbours, and to about 0.03 electron. A positive imbalance makes Vzz more positive, but uneven p orbitals, which aren't counted, often outweigh it.", "Where the asymmetry is near 1, Vzz's sign and axis say little.", "The remaining notes are on the crystal's structure and ground state.", "Another structure of this formula, one from the Materials Project in space group P2_1, lies 50 meV per atom below the crystal.", "The magnetic order is undecided, since the lowest states are too close to rank with confidence.", "The gap depends on the order: in r²SCAN+U+rVV10 and on the same k-points, another state, with a net moment of 7.0 μB per formula unit, has a gap that is 0.06 eV narrower.", "The electrons with a U may settle in several states, and this is the lowest that a search found in this cell."]}, "run_times": {"this_property": ["r²SCAN+U+rVV10 single point with electric field gradients (36 atoms, 96 k-points, spin-polarised): 1.8 min on 16 vCPUs (AMD EPYC).", "r²SCAN+U+rVV10 single point (36 atoms, 96 k-points, spin-polarised): 2.2 min on 16 vCPUs (AMD EPYC).", "Together these used 64 vCPU-minutes."]}}